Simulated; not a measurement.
{"material": "amorphous Ni₅₀B₂₈W₂₂", "nominal_atomic_percent": {"B": 28.0, "Ni": 50.0, "W": 22.0}, "how_its_cells_were_made": "The learned potential PET-MAD-S 1.6 cooled 6 melts of about 100 atoms (starting temperature 3600 to 4200 K) at 98 to 120 K/ps, with its pressure corrected to DFT's, to 45% of their starting temperature, and then to 300 K in a few ps. VASP, in r²SCAN at one k-point, without spin, then relaxed each glass's atoms and volume at 0 K. So fast a quench leaves more disorder than a real glass has, and the composition may really crystallise or unmix.", "cell": "Number 3 of 6. One cell's values scatter about the glass's.", "atoms_in_the_cell": {"B": 28, "Ni": 50, "W": 22}, "structure": {"method": "A learned potential's quench, relaxed in r²SCAN by VASP.", "cubic_cell_side_angstrom": 10.122, "positions_angstrom": {"B": [[0.78, 9.63, 7.6], [1.33, 2.57, 7.7], [1.35, 4.57, 7.97], [8.03, 3.42, 3.91], [7.91, 8.84, 9.53], [2.24, 6.92, 0.18], [4.98, 1.85, 2.39], [6.32, 0.76, 1.44], [5.46, 0.88, 8.08], [4.8, 3.88, 8.2], [5.28, 6.79, 8.76], [8.49, 1.39, 8.17], [6.47, 6.38, 1.74], [6.06, 0.69, 5.13], [4.76, 3.73, 1.72], [7.84, 4.66, 6.97], [1.53, 3.81, 2.89], [8.49, 8.16, 5.18], [10.04, 0.48, 3.29], [7.64, 8.67, 3.71], [0.62, 1.35, 4.92], [3.97, 6.65, 4.22], [2.85, 0.89, 0.12], [3.22, 3.24, 5.32], [9.01, 7.38, 9.81], [8.98, 4.24, 2.5], [0.89, 5.99, 4.65], [4.32, 2.14, 8.25]], "Ni": [[2.5, 8.84, 6.71], [7.09, 0.83, 6.92], [9.38, 1.6, 10.02], [5.87, 6.53, 4.7], [9.78, 5.49, 7.2], [4.25, 8.68, 4.41], [6.56, 8.82, 5.52], [4.66, 10.04, 6.36], [6.29, 10.07, 3.22], [2.08, 5.91, 6.58], [8.05, 5.51, 8.84], [5.99, 9.14, 0.65], [8.37, 3.81, 0.49], [2.22, 9.01, 0.12], [5.91, 5.3, 7.45], [2.94, 2.29, 1.69], [4.43, 7.18, 0.57], [4.89, 1.1, 10.07], [3.06, 3.52, 7.35], [1.79, 3.24, 9.56], [7.64, 6.77, 6.54], [9.87, 9.34, 9.53], [1.32, 0.95, 8.86], [6.31, 2.67, 1.0], [3.46, 7.9, 8.61], [6.93, 7.18, 10.03], [4.27, 4.98, 5.66], [4.4, 3.44, 3.65], [6.61, 4.42, 5.15], [0.45, 3.22, 1.44], [4.28, 1.07, 4.17], [0.44, 7.66, 1.05], [4.11, 3.24, 9.94], [2.54, 5.11, 4.0], [0.47, 9.55, 5.6], [8.57, 6.1, 1.29], [9.91, 2.8, 3.8], [0.49, 5.59, 2.58], [3.54, 0.14, 8.45], [4.74, 5.64, 2.61], [6.92, 4.49, 2.53], [5.6, 7.88, 2.64], [2.16, 2.31, 3.93], [7.71, 6.81, 3.29], [7.24, 0.65, 9.55], [6.49, 2.25, 3.92], [2.2, 7.48, 4.84], [9.96, 1.29, 6.86], [0.01, 7.32, 5.94], [8.28, 2.87, 5.97]], "W": [[2.75, 4.92, 1.26], [0.4, 5.39, 9.95], [6.83, 2.99, 8.53], [3.33, 5.5, 8.85], [8.42, 0.43, 4.68], [0.93, 3.72, 5.78], [8.97, 5.28, 4.76], [6.07, 8.81, 8.19], [10.04, 8.12, 3.46], [5.85, 4.98, 0.04], [2.47, 1.2, 6.3], [3.9, 9.86, 1.9], [8.64, 9.0, 7.33], [8.4, 9.35, 1.66], [4.59, 7.34, 6.57], [2.68, 7.48, 2.41], [8.36, 1.76, 2.11], [5.23, 2.58, 6.24], [0.98, 0.52, 1.42], [9.48, 3.37, 8.34], [0.93, 7.43, 8.39], [2.12, 9.86, 3.81]]}}, "density": {"method": "The volume that VASP's r²SCAN gave after the learned potential's quench.", "known_error": "Against 31 measured amorphous metals it was 3% high on average, and its root-mean-square error in a change was 9%.", "g_per_cm3": 11.7}, "resistivity": {"method": "Calculated by the Kubo–Greenwood formula, in r²SCAN without spin, by our plane-wave PAW DFT code, at 500 eV on a shifted 3×3×3 mesh. The formula's delta function is broadened to a half-width of 0.1 eV at 1/e of its height. The conductivity is averaged over the axes. The structure is VASP's relaxed one, with no thermal motion, so the temperature enters only by the Fermi function. Spin–orbit coupling, localisation beyond the cell, and a real sample's impurities, voids and surfaces are left out.", "known_error": "It narrowly missed our bar on 93 measured amorphous metals with under 40% of Mn, Fe and Co. It was about 10% low on average, and the root-mean-square error of the logarithm was 26% (32% among films), against 53% for one constant. By a split made afterwards, the 71 that are based on transition metals give 21% against 28%, with 83% of clearly different pairs in the right order, where our bar is 85%. All ten that measure over 300 µΩ cm came out at 0.4 to 0.7 of that. Only one of the 93 held nitrogen, and none was a boride or phosphide of an early transition metal.", "at_300_k_microohm_cm": 166.0, "at_other_broadenings_microohm_cm": {"0.05 eV": 176.0, "0.2 eV": 161.0, "0.4 eV": 158.0}, "notes_on_the_results": {"cautions": ["Among the checked alloys that were calculated at 100 to 200 µΩ cm, one constant did as well as this method (22%), so a small difference from another such alloy may not be real."]}}, "density_of_states": {"method": "Our sums over the same levels, in r²SCAN without spin, by our plane-wave PAW DFT code, each broadened by exp(−x²/s²) with s = 0.15 eV, and counting both spins.", "known_error": "It wasn't checked against measurements. A measured Sommerfeld coefficient is larger than the bare one, by the electrons' coupling to vibrations and spins.", "at_the_fermi_level_per_ev_and_atom": 0.59}, "run_times": ["r²SCAN ground state and Kubo–Greenwood sums in our DFT code (100 atoms): 135 s on 16 vCPUs (AMD EPYC)."]}